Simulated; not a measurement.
{"formula": "Pb6Se5", "space_group": "C2/m", "property": "Seebeck coefficient against doping and temperature", "of": {"carriers": "electrons"}, "method": {"name": "Boltzmann equation at a constant relaxation time, on r²SCAN's bands with spin–orbit coupling and without rVV10", "program": "The DFT code and BoltzTraP2 26.3.1", "known_error": "In our tests on six undoped semimetals at 300 K, it had the wrong sign in four, and missed the measured coefficients by 9 to 177 μV/K. In later tests with the DFT code on ScAs and WSi₂, whose bands overlap by over 1 eV, it had the right signs, and missed their small coefficients by up to 7 μV/K. Our only test on a doped crystal whose bands overlap by over 0.1 eV in r²SCAN was Cu₃SbSe₄, which is really a semiconductor, and there it missed measured coefficients by up to 340 μV/K."}, "notes": ["BoltzTraP2 interpolated the bands from 806 k-points that symmetry leaves distinct, and misses further points near the edges by about 5 meV.", "Each mass is that of one parabolic band with as many electrons and the same conductivity or Seebeck coefficient. Those are of the electrons alone, and count the undoped crystal's own among them.", "The values without an axis are for grains of all orientations side by side. In so low a symmetry the axes are the conductivity's principal ones, which are found anew at each doping and temperature.", "While one sign of carrier conducts, the coefficient depends on how the relaxation time changes with energy, and not on its length. The second set of values has scattering in proportion to the density of states, which in doped crystals missed measurements by more, nearly always falling short, and sometimes had the wrong sign. Among undoped semimetals it had the measured sign in CoSi, NbP, NbAs, TaAs and ScAs, but on r²SCAN's bands not in Fe₂VAl.", "Doping only moves the Fermi level in the static crystal's bands, which is crude at 10²¹ per cm³. Phonon drag and polarons are left out, and whether the crystal can be so doped or so heated isn't calculated."], "caution": "Some of these results are doubtful; see the notes after them.", "structure": {"cell": {"a": 7.348, "b": 12.75, "c": 7.431, "beta": 109.3}, "sites": [["Pb", "4i", 0.2624, 0, 0.7514], ["Pb", "8j", 0.2341, 0.3424, 0.736], ["Se", "2a", 0, 0, 0], ["Se", "4g", 0, 0.3239, 0], ["Se", "4h", 0, 0.1653, 0.5]], "relaxed_in": "r²SCAN+rVV10", "starting_structure": "a calculated one from the Alexandria database"}, "values": {"net_doping_per_cm3": [1e+18, 1e+19, 1e+20, 1e+21], "seebeck_coefficient_microvolt_per_K": {"300 K": [-15, -16, -23, -31], "600 K": [-14, -15, -23, -44], "900 K": [-9, -10, -15, -39]}, "seebeck_coefficient_with_scattering_by_density_of_states_microvolt_per_K": {"300 K": [9, 9, 6, -3], "600 K": [15, 15, 13, 3], "900 K": [18, 18, 17, 11]}, "seebeck_coefficient_by_axis_microvolt_per_K": {"best conducting": {"300 K": [40, 40, 11, -36], "600 K": [68, 67, 54, -56], "900 K": [76, 76, 70, -59]}, "second": {"300 K": [-42, -42, -22, -37], "600 K": [-59, -59, -52, -60], "900 K": [-61, -60, -58, -69]}, "third": {"300 K": [-68, -68, -65, -2], "600 K": [-92, -92, -92, 18], "900 K": [-93, -93, -93, 45]}}, "conductivity_over_relaxation_time_1e18_per_ohm_m_s": {"300 K": [46, 46, 48, 82], "600 K": [54, 54, 55, 79], "900 K": [62, 62, 63, 77]}, "conductivity_over_relaxation_time_by_axis_1e18_per_ohm_m_s": {"best conducting": {"300 K": [56, 56, 52, 110], "600 K": [68, 68, 64, 100], "900 K": [81, 81, 77, 93]}, "second": {"300 K": [45, 45, 49, 100], "600 K": [51, 52, 55, 93], "900 K": [58, 58, 60, 85]}, "third": {"300 K": [37, 37, 43, 38], "600 K": [42, 43, 47, 44], "900 K": [48, 48, 51, 53]}}, "undoped_seebeck_coefficient_microvolt_per_K": {"300 K": -15, "600 K": -14, "900 K": -9}, "undoped_seebeck_coefficient_with_scattering_by_density_of_states_microvolt_per_K": {"300 K": 9, "600 K": 15, "900 K": 18}, "undoped_seebeck_coefficient_by_axis_microvolt_per_K": {"best conducting": {"300 K": 40, "600 K": 68, "900 K": 76}, "second": {"300 K": -42, "600 K": -59, "900 K": -61}, "third": {"300 K": -68, "600 K": -92, "900 K": -93}}, "undoped_conductivity_over_relaxation_time_1e18_per_ohm_m_s": {"300 K": 46, "600 K": 54, "900 K": 62}, "undoped_conductivity_over_relaxation_time_by_axis_1e18_per_ohm_m_s": {"best conducting": {"300 K": 56, "600 K": 68, "900 K": 81}, "second": {"300 K": 45, "600 K": 51, "900 K": 58}, "third": {"300 K": 37, "600 K": 42, "900 K": 48}}, "undoped_carriers_of_each_sign_per_cm3": {"300 K": 2.2e+20, "600 K": 3e+20, "900 K": 4.2e+20}, "fermi_level_above_the_conduction_band_bottom_eV": {"300 K": [0.18, 0.18, 0.2, 0.32], "600 K": [0.17, 0.17, 0.19, 0.3], "900 K": [0.16, 0.16, 0.18, 0.29]}, "conductivity_mass_in_electron_masses": {"300 K": [0.29, 0.3, 0.3, 0.39], "600 K": [0.34, 0.34, 0.35, 0.44], "900 K": [0.42, 0.42, 0.43, 0.52]}, "seebeck_mass_in_electron_masses": {"300 K": [1.3, 1.3, 1.4, 1.5], "600 K": [1.3, 1.3, 1.3, 1.3], "900 K": [1.3, 1.3, 1.3, 1.1]}, "highest_power_factor_over_relaxation_time_1e10_W_per_m_K2_s": {"300 K": 8.2, "600 K": 15, "900 K": 12}, "doping_at_that_power_factor_per_cm3": {"300 K": 9e+20, "600 K": 1e+21, "900 K": 1e+21}, "seebeck_coefficient_at_that_power_factor_microvolt_per_K": {"300 K": -33, "600 K": -44, "900 K": -39}, "overlap_of_these_bands_eV": 0.55}, "ground_state": {"method": "r²SCAN+rVV10", "program": "dft", "energy_above_hull_meV_per_atom": 110, "magnetic_order": "none"}, "notes_on_the_results": {"notes": ["The undoped crystal's own electrons and holes change the coefficient by 10 μV/K or more up to 10²¹ per cm³ at 300 K, up to 10²¹ at 600 K and up to 10²¹ at 900 K, and the second set's often at heavier doping and lower temperature too. Those values hang on the overlap, and on giving electrons and holes the same relaxation time. r²SCAN can close a real gap. HSE06 gives these bands no gap.", "The bands have an overlap of 0.55 eV, against an overlap of 0.47 eV without spin–orbit coupling. A narrow gap or an overlap can change much with the method, and these results with it.", "Within 0.3 eV of their bottom, the conduction bands have minima at a point near k = (0.17, 1, 0.32) (2 valleys), at a point near k = (0.47, 0, −0.43) (2 valleys, 0.18 eV higher) and at a point near k = (0, 0.3, 0) (2 valleys, 0.23 eV higher). Here k is in the reciprocal axes of the conventional cell. Valleys with a barrier of under 15 meV between them count as one.", "If the real crystal has a gap, even HSE06 may leave it too narrow or closed, since the structure was relaxed without one, which can move the bonds that set it.", "The undoped values hang on the overlap, and the coefficient above all on the assumption that electrons and holes have the same relaxation time. At 300, 600 and 900 K the two sets disagree even in its sign, so the bands alone don't settle it.", "The highest power factor is sought among the dopings of 10¹⁷ to 10²¹ per cm³ that give the coefficient the carriers' own sign, and leave the Fermi level within 0.5 eV of the overlap. At 900 K it is still rising at one of those limits. At 300, 600 and 900 K its coefficient is under 100 μV/K in size, so the carriers' own conduction of heat would leave a poor thermoelectric.", "The remaining notes are on the crystal's structure and ground state.", "Spin–orbit coupling takes the ground state's density of states at the Fermi level from 0.08 to 0.15 per eV per atom."]}, "run_times": {"this_property": ["r²SCAN single point, 3 runs (11 atoms): from 4 s (3×3×3 k-mesh) to 79 s (288 k-points) on 4 vCPUs, summing to 1.9 min.", "r²SCAN single point with band energies, 3 runs (11 atoms, 135 k-points): from 12 s (bands at 34 k-points) to 82 s (bands at 241 k-points) on 4 vCPUs, summing to 2.4 min.", "r²SCAN+SOC single point with band energies, 7 runs (11 atoms, 180 k-points): from 46 s (bands at 39 k-points) to 88 s (bands at 131 k-points) on 16 vCPUs (AMD EPYC), summing to 8.8 min.", "BoltzTraP2, band interpolation and Boltzmann transport (11 atoms, 8 bands, 806 irreducible k-points): 28 s on 4 vCPUs (AMD EPYC).", "BoltzTraP2, band interpolation and search for valleys (11 atoms, 8 bands, 806 irreducible k-points): 23 s on 4 vCPUs (AMD EPYC).", "Together these used 2.7 vCPU-hours."]}}